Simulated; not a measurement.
{"formula": "HoCr2Si2", "space_group": "I4/mmm", "property": "Raman spectrum", "method": {"name": "harmonic modes at Γ, from force constants by displacements in r²SCAN", "program": "Our DFT code, with our own scripts for the modes and their symmetries", "known_error": "In our tests on 8 metals, half of 23 measured Raman lines were met within 2.1%, but three were 13 to 15% off."}, "notes": ["Only a few kinds of bond are examined in naming a mode's motion, so it may also stretch others.", "The lines' areas aren't calculated.", "Scattering by magnons is left out.", "The k-points can move a metal's low modes far: in our tests a denser mesh raised one by half in one metal, and made a large imaginary one real in another.", "Our tests of these vibrations against measurement had no crystal with a partly filled 4f shell in the core.", "The remaining notes are on the crystal's structure and ground state.", "Ho is calculated as trivalent, with its 4f electrons held in the core, so their moment and levels are left out. Its PAW file is pslibrary's, regenerated with an added f projector that was set by agreement with VASP.", "r²SCAN can give a metal moments that are too large, or that the real one lacks, and can choose the wrong order.", "r²SCAN's large moments on Cr made several metals' volumes over 5% too large in our tests."], "caution": "Some of these results are doubtful; see the notes after them.", "structure": {"cell": {"a": 3.957, "c": 10.677}, "sites": [["Ho", "2a", 0, 0, 0], ["Cr", "4d", 0, 0.5, 0.25], ["Si", "4e", 0, 0, 0.389]], "relaxed_in": "r²SCAN", "starting_structure": "a measured one from the Crystallography Open Database"}, "values": {"lines_allowed_by_symmetry": 4, "strongest_line_cm-1": null, "strongest_line_percent_of_area": null, "strongest_line_efficiency_1e-9_per_cm_per_sr": null, "total_efficiency_1e-9_per_cm_per_sr": null, "lines": [{"frequency_cm-1": 153, "symmetry": "Eg", "kinetic_energy_and_motion": "Cr 72%, Si 28%"}, {"frequency_cm-1": 261, "symmetry": "B1g", "kinetic_energy_and_motion": "Cr 100%"}, {"frequency_cm-1": 344, "symmetry": "Eg", "kinetic_energy_and_motion": "Si 72%, Cr 28%; stretches Cr–Si"}, {"frequency_cm-1": 413, "symmetry": "A1g", "kinetic_energy_and_motion": "Si 100%; stretches Si–Si and Cr–Si"}], "optical_modes_by_where_symmetry_allows_them": {"Raman": "A1g + B1g + 2Eg", "infrared": "2A2u + 2Eu"}}, "ground_state": {"method": "r²SCAN", "program": "our DFT code", "energy_above_hull_meV_per_atom": 0, "magnetic_order_without_4f_moments": "antiferromagnetic"}, "notes_on_the_results": {"notes": ["In r²SCAN the crystal has no gap, so any laser would be in resonance.", "A separate calculation of its harmonic spectrum, by frozen waves, found no imaginary mode at its own wavevectors."]}, "run_times": {"this_property": ["Our DFT code, r²SCAN finite-difference Γ-point phonons with their ground state (5 atoms, 1,125 k-points, spin-polarised): 3.9 min on 16 vCPUs (Intel Xeon)."]}}